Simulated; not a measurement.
{"formula": "Fe6RhPd12", "space_group": "R-3", "property": "relaxed structure and formation energy", "method": {"name": "r²SCAN", "program": "dft", "known_error": "On magnetic metals in our tests, it missed measured formation enthalpies by 0.08 eV per atom and volumes by 2% on average. Its competing phases and elements may have used any of our builds. Put on one zero, their energies agreed within 0.13 meV per atom in nine of ten, but about one magnetic run in fifty ended in another state."}, "notes": ["A learned potential took the relaxation's first steps, and DFT finished it. No distortion of lower symmetry was looked for, except any that an order of spins or orbitals brings, so the crystal may be unstable against one.", "The hull is built from a list of measured and predicted phases of these elements, in the same method. Most of those were relaxed by a learned potential and then loosely by DFT, which in a few left the potential's cell as it was.", "In our tests the cohesive energies of 22 transition metals missed by 0.4 eV per atom on average, and a compound carries its elements' errors in proportion.", "The states at the Fermi level are averaged over about 0.1 eV.", "A label such as Pd1 counts that element's sites, in the structure's order.", "The formation energy is relative to ferromagnetic bcc Fe, fcc Rh and fcc Pd (ferromagnetic in r²SCAN, unlike the real metal; the moments lower that metal by about 10 meV per Pd atom).", "Our list of phases has no other structure of this formula, so none was compared.", "r²SCAN puts the magnetic metals Cr, Fe and Co too low in energy beside many of their compounds, so one that has been made can seem unstable, most of all where that element is among its competing phases. In our tests, the formation energies of CoSb, Co₂P, Zr₂Co, HfCo₂, FeGe, FeSi and Cr₃Si lay about 0.1 to 0.2 eV per atom above measured ones, but those of Pt's alloys with Cr or Fe (CrPt₃, FePt, FePt₃ and Fe₃Pt) lay about as far below.", "The calculation leaves out spin–orbit coupling, which is strong on Rh, and can change or remove the moments, and with them the order and any gap.", "r²SCAN can give a metal moments that are too large, or that the real one lacks, and can choose the wrong order."], "values": {"formation_energy_eV_per_atom": -0.102, "energy_above_hull_meV_per_atom": 66, "cohesive_energy_eV_per_atom": 4.45, "band_gap_eV": 0.0, "states_at_fermi_level_per_eV_per_atom": 0.65, "unenhanced_sommerfeld_coefficient_mJ_per_K2_per_mol_of_atoms": 1.54, "density_g_per_cm3": 10.56, "volume_Å3_per_atom": 14.19, "magnetic_order": "ferromagnetic", "kind_of_order_is_decided_in_this_method": true, "net_moment_μB_per_formula_unit": 24.43, "dimensions_of_bonding": 3, "is_polar": false, "nearest_neighbours_Å": {"Fe–Pd": 2.63, "Rh–Pd": 2.75}, "neighbours": {"Fe": "9 Pd at 2.63 to 2.79 Å and 3 Fe (2 at 2.69 and 1 at 2.85 Å) [cuboctahedron]", "Rh": "12 Pd (6 at 2.75 and 6 at 2.76 Å) [cuboctahedron]", "Pd1": "4 Fe at 2.64 to 2.79 Å, 7 Pd at 2.66 to 2.81 Å and 1 Rh at 2.76 Å [cuboctahedron]", "Pd2": "5 Fe at 2.63 to 2.75 Å, 6 Pd at 2.66 to 2.81 Å and 1 Rh at 2.75 Å [cuboctahedron]"}, "shortest_distances_of_other_pairs_Å": {"Fe–Rh": 3.85}, "lowest_mixture_of_other_formulas": [{"formula": "FePd2", "space_group": "I4/mmm", "share_of_atoms": 0.579, "formation_energy_eV_per_atom": -0.161, "structure_is_from": "Alexandria"}, {"formula": "Fe2Pd7", "space_group": "Fmmm", "share_of_atoms": 0.316, "formation_energy_eV_per_atom": -0.157, "structure_is_by_analogy": true}, {"formula": "FeRh", "space_group": "Pm-3m", "share_of_atoms": 0.105, "formation_energy_eV_per_atom": -0.235, "structure_is_from": "the Materials Project"}], "energy_above_that_mixture_meV_per_atom": 66}, "structure": {"cell": {"a": 11.871, "c": 6.628}, "sites": [["Fe", "18f", 0.0291, 0.2777, 0.3376], ["Rh", "3a", 0, 0, 0], ["Pd", "18f", 0.0083, 0.1403, 0.6633], ["Pd", "18f", 0.0669, 0.5582, 0.6721]], "relaxed_in": "r²SCAN", "before_relaxation": {"source": "a calculated one from the Alexandria database", "space_group": "R-3", "cell": {"a": 11.933, "c": 6.693}, "sites": [["Fe", "18f", 0.0301, 0.279, 0.3355], ["Rh", "3a", 0, 0, 0], ["Pd", "18f", 0.0087, 0.1404, 0.6631], ["Pd", "18f", 0.0664, 0.5586, 0.6722]]}}, "run_times": {"relaxation_and_ground_state": ["The learned potential PET-OMat, first guess at the structure, which DFT may not use (19 atoms): 8 s on 4 vCPUs (AMD EPYC).", "r²SCAN single point, 2 runs (19 atoms): 34 s (135 k-points, light settings) and 40 s (32 k-points, spin-polarised) on 4 vCPUs (Intel Xeon).", "r²SCAN single point, 15 runs (spin-polarised): from 14 s (19 atoms, 135 k-points, light settings) to 7.9 min (76 atoms, 64 k-points, light settings) on 16 vCPUs (Intel Xeon), summing to 23 min.", "r²SCAN relaxation, 3 runs (spin-polarised): from 56 s (19 atoms, 175 k-points, 4 steps) to 6.4 min (38 atoms, 80 k-points, 10 steps) on 16 vCPUs (Intel Xeon), summing to 11 min.", "r²SCAN single point with band energies (19 atoms, 392 k-points, bands at 154 k-points, spin-polarised): 2.9 min on 16 vCPUs (Intel Xeon).", "Together these used 10 vCPU-hours."]}}